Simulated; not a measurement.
{"property": "hyperfine couplings of a paramagnetic defect, as ESR and ENDOR would see them", "host": "α-Al₂O₃", "formula": "Al2O3", "defect": "Hf on a site of Al next to La on a site of Al", "symbol": "Hf_Al–La_Al", "charge": -1, "spin_S": "1", "method": "Every coupling is calculated by DFT, and not measured, in the plane-wave PAW program VASP 6.6.1 (a patched build), with the tensors as in Szász, Hornos, Marsman and Gali (Phys. Rev. B 88, 075202). Each is under its method's name: the screened hybrid HSE06; DD-PBE0, an unscreened hybrid with a share of 1/ε∞ = 0.322 of exact exchange (with ε∞ from r²SCAN in our DFT code); the meta-GGA r²SCAN; or the GGA PBEsol. With less exact exchange a trapped carrier tends to spread further. The cell has 190 sites, on r²SCAN's lattice from our DFT code, with the Γ point alone, a cutoff of 400 eV and the PAW files Al_GW, Hf_sv, La_GW and O. The starting structure and the spin came from an earlier search over sites, shapes and spins, in r²SCAN and HSE06 in our DFT code. HSE06 relaxed it at that spin, aiming at forces under 0.05 eV/Å. Each method was then made self-consistent at that one structure and spin, from HSE06's orbitals. The contact term includes VASP's perturbative term for the core's polarisation at O, which VASP finds with a GGA's potential in every method. It leaves out the frozen core's polarisation at Al, Hf and La. No quadrupole coupling is given for La and Hf, as the field gradient there depends too much on the PAW file or on spin–orbit coupling. No zero-field splitting is given, since this method can't give one for spins on heavier atoms or on separate anions. The calculation is scalar-relativistic, with no spin–orbit coupling, and so has no g shift and no orbital term. It has no vibrations either. Nuclear spins, moments and abundances are from EasySpin's table, after Stone (IAEA INDC(NDS)-0658 and 0650).", "lab_check": "Couplings of a host's own d metal, or of a guest like it, with spin in its d shell are hardly checked, and may be as poor as those of other transition metals. For transition-metal guests' own nuclei, the method missed its check against 28 measured couplings: HSE06's median error in a coupling's size was 39%, with 8 within 30%. DD-PBE0's was 39%, r²SCAN's 51% and PBEsol's 48%. Even the 16 d³ and d⁵ ions of V to Fe, which have little orbital moment, were all too small in size in HSE06, by 30 to 57%. The 5 d⁷ and d⁸ ions of Co, Ni and Cu, whose orbital term is left out, were all too large, by 15 to 216%. For nuclei other than transition-metal guests' own, the method passed its check against 73 measured couplings of 45 centres: HSE06's median error in a coupling's size was 7%, with 65 within 30%. DD-PBE0's was 7%, r²SCAN's 10% and PBEsol's 19%. HSE06's median error in 16 measured quadrupole couplings' sizes was 8%, and 58 of 71 centres had the point group of their source's model. Signs weren't checked, and many of the measured values were read from abstracts or from others' tables. Another 8 measured centres have no finished calculation.", "known_error": "In tests in HSE06 on a few centres, the largest coupling of the atom with the most spin changed by up to 7% in a cell twice as large (5 centres, in SiC, AlN, Si₃N₄ and HfO₂), by up to 3% with a higher cutoff and finer grids (9 centres), and by under 1% when relaxed further (10). In the first two of those tests, weaker couplings changed by up to 11% and 6%. All of those were at the Γ point. For five more centres in smaller cells of InGaZnO₄, In₂O₃ and ZnO, three of them at a mean-value point, the higher cutoff and finer grids changed none by over 4%. In narrower gaps the spin reaches further, and the errors are larger: for Se⁺ in Si, in PBEsol, 512 sites on a mesh changed the nearest Si's coupling by about 20%, and a weaker one by over a factor of two. Each PAW file was tested on a few small radicals or free ions, against all-electron X2C in PySCF in the same functional, with the coupling's operator by our own code. Each isotope below has VASP's error in a for the worst test with s-like spin, and for the worst with pure p or d spin, whose a comes from polarisation alone, where there was such a test. Those errors are percentages of the all-electron HSE06 value, and a positive one lies on the side away from zero. With p or d spin, much of r²SCAN's and PBEsol's difference from HSE06 in a is this error in the core's treatment, so b and the atoms' spins compare the functionals more fairly. The field gradients weren't tested in that way. Quadrupole couplings of B, Zn, Ga, Ge and In may be somewhat off. Searching 61 defects again, with three times the random moves, found a lower state at 7 of their 183 stable charges (4%).", "definitions": "Couplings are for H = S·A·I, with the state's whole spin S, and include the sign of the isotope's magnetic moment. The isotropic part a is the contact term. The axial part b is half of the dipolar principal value of largest size, so an axial tensor has a + 2b along its axis and a − b across it. At g = 2, 28.0 MHz splits a line by 1 mT. Vzz is the electric field gradient's principal value of largest size, and η is |Vxx − Vyy|/|Vzz|. In the methods other than HSE06, b and Vzz are from the principal values whose axes lie nearest to HSE06's. An atom's spin is the net spin, in electrons, of all the space that is nearer to it than to any other atom, so a vacancy's is shared among its neighbours. The parts by angular momentum are those within its PAW sphere, which misses much of a diffuse orbital and can take in some of a neighbour's. Places are in Å from the defect's middle. They and the axes are in the Cartesian frame of the primitive cell below. A small v is a vacancy.", "notes": ["Another state, with S = 0, was relaxed too, and in HSE06 lies 0.33 eV above this one.", "In DD-PBE0 the electrons didn't converge, or VASP stopped with an error, so no values are given there.", "Spin lies in the d shell of Hf and La. Except in high-spin d⁵ and octahedral d³, the missing orbital term can change its couplings by up to a factor of three, or even their sign.", "The quadrupole coupling of Al may be somewhat too small, through its PAW file."], "structure_in_HSE06": {"atoms_as_element_x_y_z_spin": ["Hf 0.00 -1.30 0.45 0.97", "La 0.00 1.30 -0.45 0.38", "O 1.88 -1.49 1.27 0.07", "O -0.94 0.22 1.49 0.10", "O 1.00 -0.48 -1.19 0.09", "O -1.12 -2.87 1.32 0.07", "O -1.59 -1.43 -1.03 0.06", "O -2.13 1.49 -0.95 0.02", "O 1.13 3.13 -0.96 0.02", "O 0.76 -2.80 -1.01 0.02", "O 1.54 1.54 1.40 0.05", "O -0.87 2.77 1.37 0.01"]}, "spin_on_all_atoms_by_element": {"HSE06": {"Al": 0.07, "Hf": 0.96, "La": 0.38, "O": 0.58}, "r²SCAN": {"Al": 0.07, "Hf": 0.95, "La": 0.41, "O": 0.58}, "PBEsol": {"Al": 0.09, "Hf": 0.89, "La": 0.41, "O": 0.61}}, "isotopes": {"¹³⁹La": {"I": "7/2", "γ/2π_MHz/T": 6.061, "Q_barn": 0.2, "natural_abundance_percent": 99.91, "tests_on_radicals": {"with pure d spin": "none", "with s-like spin": {"all_electron_a_in_HSE06_MHz": 2920, "VASP's_error_percent": {"HSE06": -8, "r²SCAN": -11, "PBEsol": -17}}, "VASP's_error_in_b_in_HSE06_percent": -2}}, "¹⁷⁷Hf": {"I": "7/2", "γ/2π_MHz/T": 1.728, "Q_barn": 3.37, "natural_abundance_percent": 18.6, "tests_on_radicals": {"with pure d spin": "none", "with s-like spin": {"all_electron_a_in_HSE06_MHz": 511, "VASP's_error_percent": {"HSE06": 10, "r²SCAN": 10, "PBEsol": 12}}, "VASP's_error_in_b_in_HSE06_percent": -7}}, "²⁷Al": {"I": "5/2", "γ/2π_MHz/T": 11.103, "Q_barn": 0.1466, "natural_abundance_percent": 100.0, "tests_on_radicals": {"with s-like spin": {"all_electron_a_in_HSE06_MHz": 640, "VASP's_error_percent": {"HSE06": -1, "r²SCAN": -5, "PBEsol": 0}}, "with pure p spin": {"all_electron_a_in_HSE06_MHz": -118, "VASP's_error_percent": {"HSE06": 4, "r²SCAN": 11, "PBEsol": -4}}, "VASP's_error_in_b_in_HSE06_percent": 0}}, "¹⁷O": {"I": "5/2", "γ/2π_MHz/T": -5.774, "Q_barn": -0.0256, "natural_abundance_percent": 0.038, "tests_on_radicals": {"with s-like spin": {"all_electron_a_in_HSE06_MHz": -275, "VASP's_error_percent": {"HSE06": 3, "r²SCAN": 15, "PBEsol": 6}}, "with pure p spin": {"all_electron_a_in_HSE06_MHz": -58.8, "VASP's_error_percent": {"HSE06": 5, "r²SCAN": 69, "PBEsol": 19}}, "VASP's_error_in_b_in_HSE06_percent": 2}}}, "about_the_shells": "No symmetry was imposed on the runs. The approximate point group has those of the crystal's operations that keep the nearby atoms within 0.07 Å (0.2 Å in a flexible network, if its bonds match), and the main spins and their couplings within 15%, in HSE06 or on a mesh if one was run. Spins and tensors are averaged over it, since the supercell and its k-point often have less symmetry than the defect. Where they split like nuclei by more than that, the group found is too low. A shell is the nuclei of one element that lie about as far from the defect's middle and whose principal values match within about 5% of the largest, by symmetry or by chance. Its values are their mean, and its place, neighbours and axis are those of one of them. Only the defect's own atoms, those with the most spin and the most strongly coupled are given, and none that lies nearly as close to the defect's image in the next cell. The values are for one frozen structure, whose spin can be gathered on fewer atoms than ESR finds. A real centre that hops or tunnels between like distortions shows their average, and one on another of the host's sites may differ.", "approximate_point_group": "C1", "shells": [{"nucleus": "¹³⁹La", "count": 1, "role": "the defect's own", "place_Å": "0.00 1.30 -0.45", "from_the_nearest_atom_with_the_most_spin_Å": 2.75, "neighbours": "8 O at 2.18 to 3.08 Å", "spin_on_each_atom": {"HSE06": 0.379, "r²SCAN": 0.408, "PBEsol": 0.41}, "spin_in_its_sphere_in_HSE06": {"s": 0.005, "p": 0.02, "d": 0.225, "f": 0.087}, "isotropic_a_MHz": {"HSE06": 57.8, "r²SCAN": 116, "PBEsol": 80.7}, "axial_b_MHz": {"HSE06": 15.2, "r²SCAN": 14.4, "PBEsol": 16.6}, "principal_values_in_HSE06_MHz": [88.3, 44.1, 40.9], "axis_of_b_in_HSE06": "0.40 0.85 -0.36"}, {"nucleus": "¹⁷⁷Hf", "count": 1, "role": "the defect's own and the one with the most spin in HSE06", "place_Å": "0.00 -1.30 0.45", "neighbours": "6 O at 2.07 to 2.22 Å", "spin_on_each_atom": {"HSE06": 0.965, "r²SCAN": 0.949, "PBEsol": 0.892}, "spin_in_its_sphere_in_HSE06": {"s": 0.009, "p": 0.011, "d": 0.876}, "isotropic_a_MHz": {"HSE06": 29.6, "r²SCAN": 38.9}, "axial_b_MHz": {"HSE06": 9.21, "r²SCAN": 8.14, "PBEsol": 9.83}, "principal_values_in_HSE06_MHz": [48.0, 22.4, 18.3], "axis_of_b_in_HSE06": "0.35 0.91 -0.22"}, {"nucleus": "²⁷Al", "count": 1, "place_Å": "-2.53 0.03 2.17", "from_the_nearest_atom_with_the_most_spin_Å": 3.33, "neighbours": "6 O at 1.74 to 2.03 Å", "spin_on_each_atom": {"HSE06": 0.006, "r²SCAN": 0.006, "PBEsol": 0.007}, "spin_in_its_sphere_in_HSE06": {"s": 0.004, "p": 0.003, "d": 0.001}, "isotropic_a_MHz": {"HSE06": 17.0, "r²SCAN": 17.4, "PBEsol": 20.4}, "axial_b_MHz": {"HSE06": 0.85, "r²SCAN": 0.86, "PBEsol": 0.82}, "principal_values_in_HSE06_MHz": [18.7, 16.2, 16.1], "axis_of_b_in_HSE06": "0.87 0.05 -0.50", "quadrupole_coupling_eQVzz/h_MHz": {"HSE06": -11.0, "r²SCAN": -10.6, "PBEsol": -10.5}, "η_in_HSE06": 0.19}, {"nucleus": "²⁷Al", "count": 1, "place_Å": "-2.44 -2.75 2.60", "from_the_nearest_atom_with_the_most_spin_Å": 3.56, "neighbours": "6 O at 1.84 to 2.03 Å", "spin_on_each_atom": {"HSE06": 0.005, "r²SCAN": 0.005, "PBEsol": 0.006}, "spin_in_its_sphere_in_HSE06": {"s": 0.002, "p": 0.002, "d": 0.001}, "isotropic_a_MHz": {"HSE06": 11.3, "r²SCAN": 12.1, "PBEsol": 16.8}, "axial_b_MHz": {"HSE06": 0.59, "r²SCAN": 0.6, "PBEsol": 0.61}, "principal_values_in_HSE06_MHz": [12.5, 10.8, 10.7], "axis_of_b_in_HSE06": "0.71 0.08 -0.70", "quadrupole_coupling_eQVzz/h_MHz": {"HSE06": -6.95, "r²SCAN": -6.69, "PBEsol": -6.69}, "η_in_HSE06": 0.21}, {"nucleus": "²⁷Al", "count": 1, "place_Å": "2.39 -2.73 2.56", "from_the_nearest_atom_with_the_most_spin_Å": 3.5, "neighbours": "6 O at 1.85 to 2.00 Å", "spin_on_each_atom": {"HSE06": 0.004, "r²SCAN": 0.004, "PBEsol": 0.004}, "spin_in_its_sphere_in_HSE06": {"s": 0.002, "p": 0.001, "d": 0.001}, "isotropic_a_MHz": {"HSE06": 9.49, "r²SCAN": 9.29, "PBEsol": 10.5}, "axial_b_MHz": {"HSE06": 0.64, "r²SCAN": 0.63, "PBEsol": 0.63}, "principal_values_in_HSE06_MHz": [10.8, 8.89, 8.82], "axis_of_b_in_HSE06": "0.48 -0.48 0.73", "quadrupole_coupling_eQVzz/h_MHz": {"HSE06": -5.35, "r²SCAN": -5.13, "PBEsol": -5.08}, "η_in_HSE06": 0.47}, {"nucleus": "¹⁷O", "count": 1, "place_Å": "1.13 3.13 -0.96", "from_the_nearest_atom_with_the_most_spin_Å": 4.79, "neighbours": "3 Al at 1.79 to 1.92 Å and 1 La at 2.21 Å", "spin_on_each_atom": {"HSE06": 0.024, "r²SCAN": 0.022, "PBEsol": 0.024}, "spin_in_its_sphere_in_HSE06": {"s": 0.002, "p": 0.01}, "isotropic_a_MHz": {"HSE06": -8.83, "r²SCAN": -9.28, "PBEsol": -9.76}, "core's_part_of_a_in_HSE06_MHz": 0.81, "axial_b_MHz": {"HSE06": -0.97, "r²SCAN": -0.93, "PBEsol": -0.86}, "principal_values_in_HSE06_MHz": [-10.8, -8.39, -7.33], "axis_of_b_in_HSE06": "0.82 0.52 -0.24", "quadrupole_coupling_eQVzz/h_MHz": {"HSE06": 3.84, "r²SCAN": 3.81, "PBEsol": 3.65}, "η_in_HSE06": 0.55}, {"nucleus": "¹⁷O", "count": 1, "place_Å": "1.00 -0.48 -1.19", "from_the_nearest_atom_with_the_most_spin_Å": 2.09, "spin_on_each_atom": {"HSE06": 0.092, "r²SCAN": 0.089, "PBEsol": 0.089}, "spin_in_its_sphere_in_HSE06": {"s": -0.001, "p": 0.002}, "isotropic_a_MHz": {"HSE06": 3.65, "r²SCAN": 0.08, "PBEsol": 3.62}, "core's_part_of_a_in_HSE06_MHz": 0.38, "axial_b_MHz": {"HSE06": 1.36, "r²SCAN": 1.39, "PBEsol": 1.09}, "principal_values_in_HSE06_MHz": [6.38, 3.24, 1.35], "axis_of_b_in_HSE06": "0.02 0.83 -0.55", "quadrupole_coupling_eQVzz/h_MHz": {"HSE06": 3.24, "r²SCAN": 3.24, "PBEsol": 3.18}, "η_in_HSE06": 0.81}, {"nucleus": "¹⁷O", "count": 1, "place_Å": "-0.94 0.22 1.49", "from_the_nearest_atom_with_the_most_spin_Å": 2.07, "neighbours": "2 Al at 1.74 to 1.83 Å, 1 Hf at 2.07 Å and 1 La at 2.41 Å", "spin_on_each_atom": {"HSE06": 0.101, "r²SCAN": 0.1, "PBEsol": 0.099}, "spin_in_its_sphere_in_HSE06": {"s": -0.001, "p": 0.006}, "isotropic_a_MHz": {"HSE06": 2.85, "r²SCAN": -1.54, "PBEsol": 3.24}, "core's_part_of_a_in_HSE06_MHz": 0.79, "axial_b_MHz": {"HSE06": 1.51, "r²SCAN": 1.57, "PBEsol": 1.34}, "principal_values_in_HSE06_MHz": [5.86, 2.85, -0.16], "quadrupole_coupling_eQVzz/h_MHz": {"HSE06": -1.92, "r²SCAN": -1.93, "PBEsol": -1.8}, "η_in_HSE06": 0.99}], "agreement_between_methods": {"about": "Each is against HSE06. The overlap is 1 − Σ|s − s′|/Σ(|s| + |s′|) over all atoms, and is 1 where their spins are the same. The counts and the mean are over the shells above that have a principal value of 5 MHz or more in HSE06, and the mean is of the changes' sizes, in the principal value whose axis lies nearest to that of HSE06's largest.", "r²SCAN": {"overlap_of_the_atoms'_spins": 0.98, "shells_with_the_same_sign_of_a": "7 of 8", "same_strongest_shell": true, "mean_change_in_the_largest_principal_value_percent": 27}, "PBEsol": {"overlap_of_the_atoms'_spins": 0.96, "shells_with_the_same_sign_of_a": "8 of 8", "same_strongest_shell": true, "mean_change_in_the_largest_principal_value_percent": 20}}, "host_crystal": {"space_group": "R-3c", "primitive_cell_Å": ["-4.7596 0.0000 0.0000", "2.3798 -4.1219 0.0000", "-2.3798 1.3740 4.3321"], "supercell_matrix": [[-2, -3, -1], [0, 2, -1], [3, 0, -1]], "nearest_image_Å": 12.7}, "run_times": ["a rough start in PBEsol or PBEsol+U, an HSE06 relaxation, and the couplings in HSE06 and then in the three other methods, in VASP (190 atoms): 35,502 s on 16 vCPUs (AMD EPYC).", "a rough start in PBEsol or PBEsol+U and an HSE06 relaxation of the other state, in VASP (190 atoms): 2,482 s on 16 vCPUs (Intel Xeon)."]}